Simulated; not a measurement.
{"material": "amorphous As₃₇Sb₈Se₅₅", "family": "chalcogenide glasses", "design": {"Ge": 0, "As": 37, "Sb": 8, "Si": 0, "Ga": 0, "chalcogens": {"Se": 100}}, "nominal_atomic_percent": {"As": 37, "Sb": 8, "Se": 55.0}, "method": "One small cell of this glass, which a learned potential quenched from the melt. r²SCAN-D3 in the DFT code relaxed the atoms without spin, in a cell whose volume the potential had set, and HSE06 was run on the result. A gap lies between a cell's highest filled and lowest empty levels at Γ. The gap without tail states leaves about four orbitals per hundred atoms out of each band. The formation energy is from the elements' crystals, with no correction. The quench is many orders of magnitude faster than any real melt's, and the glass has no hydrogen or pores, so a deposited film may be denser or lighter. This composition may crystallise or unmix when it is really melted. In tests r²SCAN-D3 lowered the potential's resting cells by 20 to 75 meV/atom, so the potential's structures are approximate. No glass with Sb and without Ge was compared with measurements. In such selenides this potential has given Sb four Se at 2.72 Å, where measured Ge–Ga–Sb–Se glasses have three at 2.58 Å, so this network may be its artefact.", "check_against_measurements": "None of these values has been checked against measurements.", "atoms_in_the_cell": {"As": 29, "Sb": 7, "Se": 44}, "shows_crystalline_order": false, "formation_energy_ev_per_atom": -0.068, "r2scan_gap_ev": 1.137, "r2scan_gap_without_tail_states_ev": 1.708, "hse06_gap_ev": 1.597, "hse06_gap_without_tail_states_ev": 2.187, "relaxation": {"converged": true, "steps": 17, "energy_change_ev": -0.885, "largest_force_left_ev_per_angstrom": 0.046}, "structure_from_the_learned_potential": {"cubic_cell_side_angstrom": 13.452, "positions_angstrom": {"As": [[6.929, 11.373, 12.071], [10.845, 9.225, 11.315], [2.22, 8.684, 8.749], [4.479, 0.876, 3.393], [3.543, 12.22, 8.514], [11.547, 3.697, 0.509], [10.978, 1.0, 10.092], [10.231, 0.817, 13.358], [7.425, 0.938, 8.111], [7.292, 11.991, 7.479], [12.2, 4.711, 4.225], [13.221, 8.31, 8.323], [9.759, 7.622, 9.721], [6.48, 7.857, 4.194], [10.594, 4.844, 6.136], [4.23, 4.616, 1.63], [9.755, 7.146, 5.506], [8.184, 11.451, 0.796], [10.085, 9.154, 2.568], [0.825, 2.566, 12.062], [0.966, 8.617, 1.978], [3.896, 4.19, 11.482], [5.65, 2.88, 10.161], [13.335, 11.48, 3.754], [3.273, 8.542, 4.778], [5.901, 2.096, 6.493], [13.433, 6.582, 12.53], [10.482, 11.284, 5.401], [8.955, 11.251, 9.222]], "Sb": [[6.008, 6.549, 9.829], [9.687, 1.36, 6.629], [0.52, 12.887, 10.523], [7.526, 3.213, 0.43], [4.125, 12.202, 0.395], [1.04, 2.402, 2.539], [1.155, 5.076, 7.154]], "Se": [[8.416, 9.069, 0.842], [5.192, 10.0, 12.973], [9.728, 9.34, 8.0], [2.201, 0.132, 3.085], [1.359, 1.808, 9.851], [5.342, 9.609, 5.377], [5.142, 6.051, 12.249], [7.762, 8.126, 10.932], [10.87, 12.545, 8.547], [4.366, 3.048, 8.113], [3.11, 9.528, 2.559], [7.465, 4.411, 9.751], [13.055, 6.038, 9.029], [13.391, 10.744, 1.457], [9.771, 6.812, 3.128], [7.462, 6.682, 6.071], [10.719, 2.784, 8.517], [11.356, 7.709, 13.119], [13.186, 2.607, 4.838], [10.341, 11.86, 13.263], [13.237, 5.343, 1.172], [3.992, 2.766, 0.031], [8.881, 1.104, 11.325], [0.164, 6.43, 5.161], [9.481, 4.917, 0.195], [11.301, 12.78, 3.665], [1.76, 8.06, 13.224], [5.625, 11.068, 8.957], [5.558, 12.32, 2.57], [12.103, 3.581, 11.601], [0.327, 0.374, 12.963], [8.997, 3.435, 5.109], [2.79, 11.661, 10.748], [8.715, 1.265, 1.708], [8.649, 10.28, 4.174], [12.257, 9.667, 4.986], [6.412, 4.202, 2.571], [2.993, 3.785, 3.556], [4.578, 0.235, 5.75], [3.116, 6.834, 7.511], [2.219, 10.584, 7.227], [13.037, 9.512, 10.408], [4.464, 6.526, 4.151], [5.855, 0.05, 12.387]]}}, "structure_relaxed_by_dft": {"cubic_cell_side_angstrom": 13.452, "positions_angstrom": {"As": [[6.977, 11.549, 12.327], [10.83, 9.434, 11.244], [2.276, 8.549, 8.827], [4.631, 0.683, 3.2], [3.5, 12.033, 8.385], [11.436, 3.883, 0.44], [10.963, 0.906, 10.139], [10.187, 0.828, 13.337], [7.308, 0.991, 8.059], [7.14, 12.048, 7.401], [12.382, 4.679, 4.172], [13.283, 8.228, 8.367], [9.768, 7.741, 9.778], [6.678, 7.777, 4.438], [10.812, 4.644, 6.079], [4.251, 4.946, 1.323], [9.976, 6.972, 5.579], [8.072, 11.618, 1.146], [10.08, 9.248, 2.701], [0.765, 2.483, 12.195], [0.859, 8.572, 2.234], [3.582, 4.402, 11.107], [5.342, 2.985, 9.909], [0.087, 11.444, 4.034], [3.341, 8.123, 5.042], [5.921, 2.075, 6.28], [13.38, 6.924, 12.509], [10.565, 11.281, 5.634], [8.73, 11.355, 9.254]], "Sb": [[6.167, 6.751, 9.637], [9.609, 1.17, 6.616], [0.592, 13.092, 10.223], [7.53, 3.373, 13.421], [3.91, 11.799, 0.403], [1.204, 2.496, 2.289], [1.129, 4.976, 7.234]], "Se": [[8.22, 9.211, 1.154], [5.307, 9.866, 12.827], [9.178, 9.318, 8.044], [2.32, 0.175, 2.649], [1.608, 2.066, 9.975], [5.307, 9.311, 5.739], [4.673, 6.434, 11.742], [7.872, 7.899, 11.235], [10.807, 12.4, 8.674], [4.311, 3.189, 7.734], [2.886, 9.53, 3.095], [7.256, 4.393, 9.799], [13.07, 5.947, 9.096], [13.345, 10.719, 1.738], [9.908, 6.853, 3.192], [7.693, 6.393, 6.121], [10.839, 2.579, 8.43], [11.346, 8.056, 13.163], [0.039, 2.588, 4.635], [10.345, 11.957, 0.257], [13.13, 5.53, 1.023], [4.008, 3.117, 13.169], [8.827, 0.962, 11.264], [0.4, 6.37, 5.164], [9.516, 5.145, 13.309], [11.597, 12.899, 4.165], [1.768, 8.155, 0.046], [5.598, 11.134, 9.031], [5.292, 11.885, 2.646], [12.113, 3.514, 11.591], [0.307, 0.127, 12.741], [9.147, 3.261, 5.093], [2.688, 11.631, 10.608], [8.524, 1.497, 1.482], [8.729, 10.273, 4.422], [12.308, 9.67, 5.2], [6.533, 4.581, 2.036], [3.153, 3.854, 3.221], [4.558, 0.228, 5.576], [3.156, 6.525, 7.859], [2.299, 10.298, 7.141], [13.098, 9.465, 10.447], [4.764, 6.318, 4.235], [5.51, 0.008, 12.623]]}}, "run_times": ["a learned potential's quench at 0.5 K/ps in LAMMPS, 4 melts to a run, 4 runs (400 atoms): 5,616 to 9,274 s each on 4 vCPUs (AMD EPYC).", "a learned potential's quench of 6 small cells in LAMMPS (80 atoms): 416 s on 4 vCPUs (AMD EPYC).", "r²SCAN-D3 relaxation, 6 runs (80 atoms): 171 to 409 s each on 16 vCPUs (AMD EPYC, Intel Xeon).", "r²SCAN-D3 single point, 6 runs (80 atoms): 10 to 17 s each on 16 vCPUs (AMD EPYC, Intel Xeon).", "HSE06 single point, 6 runs (80 atoms): 27 to 51 s each on 16 vCPUs (AMD EPYC, Intel Xeon)."]}